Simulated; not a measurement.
{"formula": "KMg(SO4)2", "space_group": "P-1", "property": "magnetic ground state among collinear orders", "method": {"name": "r²SCAN", "program": "dft", "known_error": "On insulators without a U in our tests, it told rightly whether a magnet has a net moment or is an antiferromagnet in 124 of 135, missed measured ordered moments by 0.4 μB on average, and gave an order to 9 of 22 that really have none. Its competing phases and elements may have used any of our builds. Put on one zero, their energies agreed within 0.13 meV per atom in nine of ten, but about one magnetic run in fifty ended in another state."}, "notes": ["The moments are spins alone, and a site's is that within a sphere whose radius is about 0.4 of its atom's shortest bond.", "A label such as O3 counts that element's sites, in the structure's order.", "By the formula's charges, its anions' p bands have holes, which r²SCAN tends to spread too far. A real crystal would probably trap those, on single anions or between two, and so have a wider gap."], "caution": "Some of these results are doubtful; see the notes after them.", "structure": {"cell": {"a": 5.05, "b": 5.069, "c": 7.362, "alpha": 85.84, "beta": 86.08, "gamma": 60.52}, "sites": [["K", "1a", 0, 0, 0], ["Mg", "1b", 0, 0, 0.5], ["S", "2i", 0.3512, 0.3513, 0.2714], ["O", "2i", 0.1132, 0.2724, 0.3299], ["O", "2i", 0.2757, 0.6485, 0.3346], ["O", "2i", 0.3494, 0.3695, 0.0672], ["O", "2i", 0.3486, 0.8857, 0.6703]], "relaxed_in": "r²SCAN", "starting_structure": "a calculated one from the Alexandria database"}, "values": {"magnetic_order": "ferromagnetic", "kind_of_order_is_decided_in_this_method": false, "net_moment_μB_per_formula_unit": 1.0, "magnetisation_T": 0.071, "site_moments_μB": {"O3": 0.24, "O2": 0.03, "O1": 0.1}, "list_of_orders_from_another_structure_or_filling": [{"order": "parallel spins", "energy_meV_per_magnetic_atom": 0}, {"order": "spins opposed in none of the O–O pairs at 3.13 Å and all at 7.00 Å", "energy_meV_per_magnetic_atom": 15.9}, {"order": "spins opposed in 1/3 of the O–O pairs at 3.13 Å and 1/3 at 7.00 Å", "energy_meV_per_magnetic_atom": 16.3}, {"order": "no moments", "energy_meV_per_magnetic_atom": 40}]}, "ground_state": {"method": "r²SCAN", "program": "dft", "energy_above_hull_meV_per_atom": 70}, "notes_on_the_results": {"notes": ["By their coarse meshes of k-points, the list's energies can be several meV off.", "The runs in the list of orders had another structure, spin state or filling of the orbitals than the ground state, so their energies don't measure the coupling of its spins.", "The crystal's relaxation began in space group P-3 with 12 atoms in the primitive cell, and didn't keep that symmetry.", "The magnetic order is undecided, since the lowest states are too close to rank with confidence. One of them has opposed spins and no net moment, and the values are for another.", "This is the lowest state found from nine collinear starts. The list's distances and energies, per magnetic atom, are from rougher runs with fewer k-points, on the structure to which parallel spins first relaxed. With the two compared states relaxed and with the full k-points, the best other state (spins opposed in 1/3 of the pairs at 3.13 Å and 1/3 at 7.00 Å) lies 0.3 meV per magnetic atom higher. The gap depends on the order: in r²SCAN and on the same k-points, another state, with opposed spins and no net moment, has a gap that is 0.13 eV wider. The atoms that count as magnetic here are 1/4 of the O.", "Parallel spins gain 24 meV per magnetic atom by a distortion that changes the crystal's symmetry, to which an opposed order led, and the comparison allows for that."]}}